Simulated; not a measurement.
{"formula": "Li2Te", "space_group": "Fm-3m", "property": "Seebeck coefficient against doping and temperature", "of": {"carriers": "holes"}, "method": {"name": "Boltzmann equation at a constant relaxation time, on HSE06's bands with spin–orbit coupling, as our own script fitted them to its levels and r²SCAN's", "program": "The DFT code and BoltzTraP2 26.3.1", "known_error": "In our only tests with gaps over 1 eV in r²SCAN, on three oxides and TiCoSb, whose gaps reach 2.2 eV, it fell short of all 14 measured coefficients, typically by a third."}, "notes": ["BoltzTraP2 interpolated the bands from 93 k-points that symmetry leaves distinct, and misses further points near the edges by about 1 meV.", "Each mass is that of one parabolic band with as many holes and the same conductivity or Seebeck coefficient.", "While one sign of carrier conducts, the coefficient depends on how the relaxation time changes with energy, and not on its length. The second set of values has scattering in proportion to the density of states, which in doped crystals missed measurements by more, nearly always falling short, and sometimes had the wrong sign.", "Doping only moves the Fermi level in the static crystal's bands, which is crude at 10²¹ per cm³. Phonon drag and polarons are left out, and whether the crystal can be so doped or so heated isn't calculated.", "The remaining notes are on the crystal's structure and ground state.", "The gap in r²SCAN is typically 20 to 30% too narrow, by our tests.", "With spin–orbit coupling a gap in r²SCAN is usually too narrow, so it needn't be nearer the real one than the gap without."], "caution": "Some of these results are doubtful; see the notes after them.", "structure": {"cell": {"a": 6.512}, "sites": [["Li", "8c", 0.25, 0.25, 0.25], ["Te", "4a", 0, 0, 0]], "relaxed_in": "r²SCAN", "starting_structure": "a measured one from the Crystallography Open Database"}, "values": {"net_doping_per_cm3": [1e+18, 1e+19, 1e+20, 1e+21], "seebeck_coefficient_microvolt_per_K": {"300 K": [509, 313, 137, 41], "600 K": [606, 408, 219, 81], "900 K": [667, 469, 276, 118]}, "seebeck_coefficient_with_scattering_by_density_of_states_microvolt_per_K": {"300 K": [453, 259, 93, 16], "600 K": [545, 348, 162, 36], "900 K": [600, 402, 210, 58]}, "conductivity_over_relaxation_time_1e18_per_ohm_m_s": {"300 K": [0.041, 0.41, 3.9, 31], "600 K": [0.037, 0.37, 3.6, 31], "900 K": [0.035, 0.34, 3.4, 29]}, "fermi_level_below_the_valence_band_top_eV": {"300 K": [-0.09, -0.03, 0.06, 0.27], "600 K": [-0.23, -0.11, 0.02, 0.26], "900 K": [-0.4, -0.22, -0.03, 0.24]}, "conductivity_mass_in_electron_masses": {"300 K": [0.69, 0.69, 0.72, 0.9], "600 K": [0.75, 0.75, 0.77, 0.92], "900 K": [0.82, 0.82, 0.83, 0.96]}, "seebeck_mass_in_electron_masses": {"300 K": [1.1, 1.1, 1.2, 1.4], "600 K": [1.2, 1.2, 1.2, 1.4], "900 K": [1.3, 1.3, 1.3, 1.5]}, "highest_power_factor_over_relaxation_time_1e10_W_per_m_K2_s": {"300 K": 7.3, "600 K": 21, "900 K": 41}, "doping_at_that_power_factor_per_cm3": {"300 K": 1e+20, "600 K": 4e+20, "900 K": 1e+21}, "seebeck_coefficient_at_that_power_factor_microvolt_per_K": {"300 K": 130, "600 K": 123, "900 K": 118}, "gap_of_these_bands_eV": 2.91}, "ground_state": {"method": "r²SCAN", "program": "dft", "energy_above_hull_meV_per_atom": 0, "magnetic_order": "none"}, "notes_on_the_results": {"notes": ["The bands are r²SCAN's, corrected by a fit to HSE06's own levels at 56 k-points. Near the edges the fit misses a point that is left out of it by about 1 meV, on average.", "The bands have a gap of 2.91 eV, against a gap of 2.68 eV in r²SCAN with spin–orbit coupling.", "Within 0.3 eV of their top, the valence bands have maxima at Γ (one valley, shared by 2 bands).", "The highest power factor is sought among the dopings of 10¹⁷ to 10²¹ per cm³ that give the coefficient the carriers' own sign, and leave the Fermi level within 0.5 eV of the gap. At 900 K it is still rising at one of those limits.", "The remaining notes are on the crystal's structure and ground state.", "Learned potentials relaxed some other structures of this formula and put them higher, and DFT didn't calculate them, so one may still be lower."]}, "run_times": {"this_property": ["r²SCAN+SOC single point with band energies, 4 runs (3 atoms, 5×5×5 k-mesh): from 6 s (bands at 29 k-points) to 11 s (bands at 67 k-points) on 4 vCPUs (AMD EPYC), summing to 32 s.", "Gaussian-process model of a hybrid's correction to the bands, 3 runs: 1 s each on 4 vCPUs (AMD EPYC), summing to 3 s.", "HSE06+SOC single point with band energies, 2 runs (3 atoms, 4×4×4 k-mesh, light settings): 12 s (bands at 20 k-points) and 14 s (bands at 28 k-points) on 16 vCPUs (AMD EPYC).", "BoltzTraP2, band interpolation and Boltzmann transport (3 atoms, 4 bands, 93 irreducible k-points): 6 s on 4 vCPUs (AMD EPYC).", "BoltzTraP2, band interpolation and search for valleys (3 atoms, 4 bands, 93 irreducible k-points): 4 s on 4 vCPUs (AMD EPYC).", "Together these used 9.9 vCPU-minutes."]}}